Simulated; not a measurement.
{"formula": "CoSb2O6", "space_group": "P4_2/mnm", "property": "surface energy and band edges", "of": {"face": "(0 0 1)", "termination": "half a plane of CoO2, with SbO2 at 1.60 Å beneath it as cut"}, "method": {"name": "r²SCAN+U (U = 2.3 eV on Co) on a slab", "program": "dft", "known_error": "Magnets with a gap are untested, and on ten faces of other crystals ionisation energies were on average 0.8 eV too low in r²SCAN and 0.4 eV off in HSE06, and up to 1.7 and 1.1 too low. No slab in those tests had a U."}, "notes": ["The slab was started in the crystal's magnetic order, and no other was tried at the face.", "The moments are sizes, for each element's outermost atoms, however deep those lie. Each is within a sphere whose radius is about 0.4 of its atom's shortest bond, so a change in that bond at the face changes the value by that alone.", "The cut leaves half of one plane on each side, and a face that ends in a whole plane can have very different values.", "The cut breaks 13.7 Co–O (2.05 to 2.08 Å) and 9.2 Sb–O (2.00 Å) bonds per nm², for the two new faces together.", "The slab is bare and stoichiometric. A learned potential (PET-OMat) chose its cut and starting positions, from which r²SCAN+U relaxed it, with its middle held. A reconstruction may have been missed.", "The values leave out spin–orbit coupling.", "The remaining notes are on the crystal's structure and ground state.", "In our tests on oxides, the gap in r²SCAN with a U missed measured ones by 0.5 eV on average, and was about as often too wide as too narrow.", "r²SCAN+U can choose the wrong magnetic order, or give one to a crystal that really has none."], "caution": "Some of these results are doubtful; see the notes after them.", "structure": {"cell": {"a": 4.671, "c": 9.327}, "sites": [["Co", "2a", 0, 0, 0], ["Sb", "4e", 0, 0, 0.3322], ["O", "4f", 0.3105, 0.3105, 0], ["O", "8j", 0.3011, 0.3011, 0.3266]], "relaxed_in": "r²SCAN+U (U = 2.3 eV on Co)", "starting_structure": "a measured one from the Crystallography Open Database", "slab": {"atoms": 108, "thickness_A": 28.0, "surface_cell": {"a": 4.67, "b": 9.34, "gamma": 90.0}}}, "values": {"surface_energy_J_per_m2": 1.69, "ionisation_energy_eV": 6.56, "electron_affinity_eV": 5.38, "gap_at_face_eV": 1.18, "tensile_surface_stress_averaged_over_directions_N_per_m": -0.7, "outer_atoms_move_out_from_slab_middle_A": {"Co": 0.06, "O": 0.1}, "moment_within_spheres_of_topmost_atoms_μB": {"Co": 2.42}, "their_moment_within_spheres_in_the_crystal_μB": {"Co": 2.61}}, "ground_state": {"method": "r²SCAN+U", "program": "dft", "energy_above_hull_meV_per_atom": 0, "magnetic_order": "antiferromagnetic"}, "notes_on_the_results": {"notes": ["Relaxing forms new Co–O bonds of 1.90 Å in place of severed ones.", "It moves O atoms by up to 1.8 Å, so the values are of a face that has rearranged, and may no longer end as it was cut.", "A calculation of the band edges in HSE06 failed.", "In the slab's middle, the orbitals that have a U started from the crystal's own filling. Near its faces they went on from a thinner slab's, which had started from that too. The free atoms were slightly shaken. Some or all of the outer Co ions ended in another filling than the crystal's. The outer ions' other fillings weren't searched, and one may lie lower.", "Another cut of this face gives 2.01 J/m², as the mean of its two sides."]}, "run_times": {"this_property": ["The learned potential PET-OMat, first guess at the structure, which DFT may not use (36 atoms): 11 s on 4 vCPUs (Intel Xeon).", "The learned potential PET-OMat, screening and relaxations of candidate slabs, 4 runs: from 56 s (at most 96 atoms, 1 face) to 4.9 min (at most 200 atoms, 8 faces) on 16 vCPUs, summing to 9.3 min.", "r²SCAN+U relaxation in a fixed cell, 11 runs (spin-polarised): from 68 s (36 atoms, 45 k-points, 5 steps) to 17 min (144 atoms, 4 k-points, cell with vacuum, 6 steps) on 16 vCPUs (AMD EPYC), summing to 62 min.", "r²SCAN+U single point, 16 runs (spin-polarised): from 27 s (36 atoms, 45 k-points) to 13 min (144 atoms, 12 k-points, cell with vacuum) on 16 vCPUs (AMD EPYC), summing to 49 min.", "r²SCAN+U single point with band energies, 4 runs (spin-polarised): from 29 s (36 atoms, 45 k-points, bands at 1 k-point) to 9.0 min (108 atoms, 15 k-points, bands at 22 k-points, cell with vacuum) on 16 vCPUs (AMD EPYC), summing to 25 min.", "HSE06 single point (36 atoms, 45 k-points, spin-polarised): 2.4 min on 16 vCPUs (AMD EPYC).", "HSE06 single point, unfinished, 2 runs (72 atoms, 6 k-points, spin-polarised, cell with vacuum): 15 h each on 16 vCPUs (AMD EPYC).", "HSE06 single point, with its SCF unconverged (72 atoms, 8 k-points, spin-polarised, cell with vacuum): 17 min on 32 vCPUs (AMD EPYC).", "HSE06 single point (72 atoms, 8 k-points, spin-polarised, cell with vacuum): 4.0 h on 32 vCPUs (AMD EPYC).", "Together these used 656 vCPU-hours.", "These runs were for 4 cuts of its faces together."]}}